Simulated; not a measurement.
{"material": "amorphous Sn₅₂Ga₄₀Al₈ oxide", "family": "amorphous oxide semiconductors", "design": {"base": "Sn", "second": "Ga", "second_percent": 40, "third": "Al", "third_percent": 8, "fourth": null, "fourth_percent": 0}, "nominal_atomic_percent": {"Al": 2.9, "Ga": 14.49, "O": 63.77, "Sn": 18.84}, "method": "One cell of this glass, which learned potentials quenched from the melt and DFT then relaxed. One cell's values scatter about the glass's. Springs kept the hot anions from pairing. So fast a quench leaves more disorder than a real glass has, and the composition may really crystallise or unmix. VASP then calculated the cells in r²SCAN+rVV10 at one k-point, without spin. A cell counts as relaxed if no force is over 0.15 eV/Å. A learned potential proposes how the ions follow a strain or a field, and directions in which it slides are pinned. That can leave one cell's modulus a fifth too high. The moduli are Voigt's averages, an upper bound. Neighbours are counted within 1.32 times the cation's usual distance to its three nearest anions, and their means are over the cations. The mean bond length averages each kind of bond's median. The formation energy is from the elements' crystals and molecules, whose runs had their own cutoff and k-meshes, with no correction. The electrons' responses are plain r²SCAN's. ε∞ is from our DFT code, by perturbation theory on a 3×3×3 mesh, with the cells as VASP had relaxed them. The ions' part of κ is VASP's, with Born charges from a finite field at one k-point. The spectrum is VASP's, of independent electrons on a 3×3×3 mesh, with the empty bands raised by HSE06's shift. Tauc's line is fitted where α is 30,000 to 200,000 per cm, and no gap is given where it ends well below the cells' lowest transitions. The index is at 633 nm, from our DFT code's ε∞, with that spectrum's dispersion.", "check_against_measurements": {"summary": "Against measurements on dense films and bulk glasses of oxides and oxynitrides, this method's mean error, and its root-mean-square error in a change, were: density 1% low and 5% (45 cases); Young's modulus 18% low and 21% (29 cases); index 1% high and 3% (34 cases); dielectric constant κ 3% low and 37% (76 cases); Tauc gap 13% low and 23% (31 cases, and 1 with no value). Over amorphous materials of all sorts, they were 1% high and 2% for 50 bond lengths, and 1% high and 13% for 53 coordination numbers. No formation energy or thermal conductivity was compared. Those cases had ε∞ from VASP's finite field at one k-point, so the index and κ with our DFT code's ε∞ haven't been compared with measurements.", "properties": {"density": {"bar": "met", "least_change_taken_as_resolved": "12%"}, "Young's modulus": {"bar": "missed, with an error in a change of 21% (23% among films), against a bar of 11% and 64% for predicting no change", "least_change_taken_as_resolved": "26%"}, "refractive index": {"bar": "missed, with an error in a change of 4.1% among films, against a bar of 3.5% and 19% for predicting no change", "least_change_taken_as_resolved": "7%"}, "dielectric constant κ": {"bar": "missed, with an error in a change of 37% (45% among films), against a bar of 15% and 90% for predicting no change", "least_change_taken_as_resolved": "57%"}, "mean bond length": {"bar": "missed, with an error in a change of 2.7% among films, against a bar of 2% and 22% for predicting no change", "least_change_taken_as_resolved": "4%"}, "mean coordination number": {"bar": "missed, with an error in a change of 13% (15% among films), against a bar of 10% and 69% for predicting no change", "least_change_taken_as_resolved": "17%"}}}, "atoms_in_the_cell": {"Al": 3, "Ga": 15, "O": 65, "Sn": 19}, "density_g_per_cm3": 5.952, "youngs_modulus_gpa": 125.86, "mean_coordination": 5.351, "mean_bond_length_angstrom": 1.986, "formation_energy_ev_per_atom": -1.951, "static_dielectric_constant": 12.536, "refractive_index": 2.045, "bulk_modulus_gpa": 117.035, "shear_modulus_gpa": 47.646, "electronic_dielectric_constant": 4.006, "hse06_gap_between_levels_at_gamma_ev": 2.428, "failures": [], "structure_from_the_learned_potential": {"cubic_cell_side_angstrom": 10.742, "positions_angstrom": {"Al": [[7.02, 0.681, 2.237], [0.224, 2.392, 10.077], [1.537, 9.294, 6.961]], "Ga": [[7.08, 7.343, 8.913], [8.147, 2.81, 8.469], [7.023, 4.95, 7.099], [9.255, 8.247, 5.897], [3.528, 3.705, 1.513], [4.519, 1.87, 3.793], [6.872, 3.388, 0.749], [5.924, 7.803, 6.033], [3.967, 8.379, 8.597], [1.397, 8.931, 3.819], [2.055, 5.663, 3.652], [1.149, 5.532, 10.575], [2.947, 6.266, 6.862], [10.519, 7.022, 1.975], [1.944, 0.855, 1.988]], "O": [[7.106, 2.393, 2.206], [5.186, 6.506, 0.261], [3.081, 8.128, 10.274], [10.275, 9.84, 9.606], [1.349, 5.362, 7.288], [4.606, 9.952, 9.562], [6.587, 5.625, 3.191], [7.582, 7.63, 5.148], [0.536, 4.046, 9.488], [5.098, 3.781, 0.393], [10.561, 5.262, 1.179], [8.488, 7.149, 7.763], [3.751, 3.941, 8.019], [7.77, 4.949, 0.671], [4.678, 7.501, 4.647], [4.474, 3.617, 3.234], [6.505, 5.571, 8.833], [8.82, 0.133, 1.764], [9.024, 4.335, 7.622], [3.067, 8.902, 2.757], [6.706, 10.53, 0.689], [9.685, 4.279, 3.867], [2.862, 1.906, 6.717], [6.002, 0.633, 7.576], [0.1, 8.224, 7.036], [2.045, 9.893, 5.288], [7.647, 7.848, 10.615], [0.806, 10.475, 2.884], [3.054, 5.367, 5.209], [0.583, 2.932, 6.3], [7.898, 10.293, 9.13], [2.102, 9.731, 8.64], [1.64, 1.823, 9.196], [3.11, 1.913, 1.081], [5.678, 9.662, 5.389], [2.935, 8.108, 6.94], [1.893, 10.419, 0.487], [7.728, 0.359, 3.984], [2.675, 1.42, 3.779], [7.725, 4.315, 5.406], [9.809, 6.321, 5.632], [5.598, 8.158, 2.064], [3.617, 5.948, 2.624], [0.2, 2.138, 1.095], [1.767, 4.035, 2.829], [10.383, 1.704, 4.328], [1.549, 7.109, 1.055], [3.821, 6.429, 8.475], [8.487, 1.723, 6.711], [4.502, 1.751, 9.309], [8.733, 6.923, 2.578], [10.149, 9.022, 4.393], [0.415, 6.86, 9.461], [9.675, 1.824, 9.04], [5.667, 5.779, 6.117], [8.491, 9.89, 6.498], [0.464, 0.143, 6.873], [5.801, 8.206, 7.86], [5.277, 0.377, 2.933], [2.85, 4.826, 0.076], [10.233, 8.573, 1.002], [6.473, 3.286, 7.662], [5.472, 1.875, 5.381], [7.251, 2.26, 10.004], [0.911, 7.086, 3.577]], "Sn": [[8.321, 5.92, 4.285], [9.435, 3.236, 5.679], [1.082, 8.688, 10.336], [3.015, 0.489, 9.803], [6.949, 6.604, 1.378], [4.787, 2.269, 7.305], [1.781, 3.421, 7.876], [6.969, 0.401, 5.849], [9.658, 10.712, 3.532], [4.89, 5.464, 4.221], [10.305, 6.284, 7.673], [3.68, 7.471, 1.294], [1.461, 1.18, 5.399], [10.644, 3.641, 2.307], [8.642, 9.616, 0.184], [4.634, 5.054, 9.642], [9.547, 0.065, 7.974], [4.879, 9.225, 3.605], [6.17, 0.502, 9.625]]}}, "structure_relaxed_by_dft": {"cubic_cell_side_angstrom": 10.725, "positions_angstrom": {"Al": [[7.024, 0.694, 2.244], [0.236, 2.366, 10.062], [1.56, 9.278, 6.937]], "Ga": [[7.07, 7.353, 8.899], [8.141, 2.815, 8.461], [6.991, 4.945, 7.084], [9.23, 8.231, 5.911], [3.521, 3.682, 1.498], [4.506, 1.87, 3.789], [6.885, 3.398, 0.766], [5.881, 7.801, 6.022], [3.954, 8.378, 8.586], [1.393, 8.907, 3.819], [2.036, 5.622, 3.639], [1.134, 5.509, 10.579], [2.97, 6.233, 6.85], [10.498, 6.999, 1.982], [1.928, 0.852, 1.974]], "O": [[7.172, 2.411, 2.228], [5.168, 6.498, 0.263], [3.059, 8.124, 10.262], [10.271, 9.817, 9.574], [1.349, 5.346, 7.272], [4.619, 9.929, 9.612], [6.566, 5.623, 3.178], [7.548, 7.621, 5.147], [0.525, 4.025, 9.48], [5.105, 3.764, 0.399], [10.534, 5.214, 1.212], [8.495, 7.175, 7.759], [3.747, 3.937, 7.999], [7.768, 4.972, 0.646], [4.65, 7.489, 4.612], [4.481, 3.609, 3.208], [6.497, 5.577, 8.815], [8.817, 0.133, 1.764], [9.006, 4.341, 7.607], [3.053, 8.901, 2.735], [6.702, 10.53, 0.705], [9.692, 4.315, 3.884], [2.861, 1.906, 6.689], [5.986, 0.621, 7.569], [0.118, 8.217, 7.031], [2.072, 9.885, 5.275], [7.628, 7.858, 10.608], [0.798, 10.453, 2.884], [3.042, 5.316, 5.195], [0.571, 2.921, 6.296], [7.887, 10.27, 9.116], [2.148, 9.741, 8.594], [1.653, 1.81, 9.179], [3.138, 1.87, 1.06], [5.643, 9.666, 5.378], [2.952, 8.084, 6.899], [1.856, 10.395, 0.477], [7.713, 0.348, 3.979], [2.664, 1.421, 3.759], [7.685, 4.316, 5.384], [9.786, 6.308, 5.632], [5.592, 8.162, 2.056], [3.598, 5.931, 2.609], [0.241, 2.103, 1.098], [1.759, 3.988, 2.808], [10.361, 1.743, 4.268], [1.539, 7.076, 1.064], [3.803, 6.421, 8.487], [8.472, 1.731, 6.685], [4.498, 1.753, 9.294], [8.705, 6.94, 2.575], [10.129, 8.999, 4.397], [0.418, 6.844, 9.447], [9.673, 1.81, 9.018], [5.612, 5.771, 6.114], [8.464, 9.879, 6.49], [0.459, 0.136, 6.832], [5.783, 8.22, 7.849], [5.276, 0.391, 2.919], [2.842, 4.792, 0.067], [10.21, 8.556, 0.998], [6.455, 3.28, 7.668], [5.466, 1.893, 5.376], [7.255, 2.255, 10.005], [0.904, 7.062, 3.589]], "Sn": [[8.297, 5.926, 4.273], [9.413, 3.26, 5.678], [1.073, 8.667, 10.317], [3.026, 0.488, 9.817], [6.931, 6.607, 1.375], [4.776, 2.257, 7.297], [1.776, 3.414, 7.868], [6.949, 0.408, 5.839], [9.642, 10.691, 3.537], [4.87, 5.452, 4.201], [10.298, 6.279, 7.663], [3.666, 7.46, 1.291], [1.46, 1.185, 5.381], [10.606, 3.581, 2.337], [8.639, 9.61, 0.184], [4.636, 5.035, 9.628], [9.537, 0.062, 7.95], [4.858, 9.224, 3.589], [6.167, 0.504, 9.619]]}}, "run_times": ["r²SCAN response to a field in our DFT code, 4 runs (97 to 102 atoms): 28 to 34 s each on one H100."]}